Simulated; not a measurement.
{"formula": "Ra2VSi2O8", "space_group": "P4bm", "property": "a calculation that gave no result", "of": {"calculation": "magnetocrystalline anisotropy", "settings": {"functional": "r2SCAN", "self-consistent": false}}, "method": {"name": "magnetocrystalline anisotropy, for the crystal as relaxed in r²SCAN+U (U = 1 eV on V)", "program": "dft"}, "notes": ["The remaining notes are on the crystal's structure and ground state.", "Nearly all the compounds of Ra from which the hull is built are copies of like elements' compounds, so a missing competing phase is likelier than usual.", "r²SCAN+U can choose the wrong magnetic order, or give one to a crystal that really has none.", "A U can give moments to a compound with one d electron that really has none, as it does the metal SrVO₃, and VO₂, whose ions really pair."], "caution": "The crystal's structure or ground state is in some doubt; see the notes after the results.", "structure": {"cell": {"a": 8.566, "c": 5.381}, "sites": [["Ra", "4c", 0.1719, 0.6719, 0], ["V", "2a", 0, 0, 0.466], ["Si", "4c", 0.3709, 0.8709, 0.4819], ["O", "2a", 0, 0, 0.7684], ["O", "2b", 0.5, 0, 0.3735], ["O", "4c", 0.372, 0.872, 0.7781], ["O", "8d", 0.0766, 0.2062, 0.3555]], "relaxed_in": "r²SCAN+U (U = 1 eV on V)", "starting_structure": "a guess, made by putting other elements into another crystal's structure, with its cell estimated from like compounds, by learned potentials and a fit to DFT's volumes"}, "ground_state": {"method": "r²SCAN+U", "program": "dft", "energy_above_hull_meV_per_atom": 0, "magnetic_order": "antiferromagnetic", "kind_of_order_is_decided_in_this_method": false}, "notes_on_the_results": {"notes": ["The anisotropy is not settled, since the spins' response to spin–orbit coupling could not be solved in second variation. Self-consistent runs, which don't need that response, weren't made.", "The remaining notes are on the crystal's structure and ground state.", "The magnetic order is undecided, since the lowest states are too close to rank with confidence.", "The gap depends on the order: in r²SCAN+U and on the same k-points, another state, with a net moment of 1.0 μB per formula unit, has a gap that is 0.11 eV narrower."]}, "run_times": {"this_calculation": ["r²SCAN single point with force-theorem magnetic anisotropy, stopped by an error (26 atoms, 45 k-points, spin-polarised): 88 s on 16 vCPUs (Intel Xeon).", "r²SCAN single point (26 atoms, 45 k-points, spin-polarised): 36 s on 16 vCPUs (Intel Xeon).", "pymatgen, Ewald sums of magnetic dipoles: 2 s on 4 vCPUs (Intel Xeon).", "Together these used 33 vCPU-minutes."]}}